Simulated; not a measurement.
{"formula": "Mg2AsN3", "space_group": "Cmc2_1", "property": "point defect", "of": {"defect": "Mo on As's site"}, "method": {"name": "DD-RSH-CAM supercell at one k-point, with the atoms held where r²SCAN left them after a search in PBEsol, and corrected for its size", "program": "VASP 6.6.1, with our DFT code for the band gap and the permittivities, and pydefect 0.10.1 for the correction", "known_error": "Seventeen donors' levels were 0.19 eV from measured ones on average, but the six deeper than 0.1 eV were 0.4 off and the worst 1.7."}, "notes": ["Charges from +1 to −1 were calculated, in a supercell of 72 atoms whose images lie 9.9 Å apart. There, at one mean-value k-point, away from Γ, VASP relaxed eleven defect structures with PBEsol, and then, with r²SCAN, the best at each charge that the defect held. A relaxation stops, often at its first step in the second functional, once it is predicted to gain under 4 meV more in the first or 8 meV in the second, and that gain is counted. One that runs out of steps may have up to 50 meV left. The size correction (after Kumagai and Oba) uses a static permittivity of 7.6 to 10.5 by axis.", "VASP then ran DD-RSH-CAM on three of the defect's structures and on the perfect cell, with the atoms held. Those are the states that were stable in r²SCAN or might become so, with any other spin that lay lowest in PBEsol but that neither of the two could hold, and the hybrid hasn't tested any other charge. The valence-band top is the perfect cell's highest level, moved by r²SCAN's step from its k-point to the true top, and the gap of 5.0 eV is DD-RSH-CAM's by our DFT code. DD-RSH-CAM's share of exact exchange falls from 100% at short range to 23% at long range, which is the inverse of the crystal's electronic permittivity, and is half way between at 0.4 Å.", "Where Mo has a partly filled d or f shell, its levels are less sure, since its structures and spins come from semilocal functionals, and a hybrid too can misplace such a shell.", "Only the nearest neighbours are listed, so longer bonds may be left out.", "The remaining notes are on the crystal's structure and ground state.", "The gap in r²SCAN is typically 20 to 30% too narrow, by our tests."], "caution": "Some of these results are doubtful; see the notes after them.", "structure": {"cell": {"a": 9.93, "b": 5.745, "c": 5.036}, "sites": [["Mg", "8b", 0.1661, 0.163, 0], ["As", "4a", 0, 0.3334, 0.5005], ["N", "4a", 0, 0.3675, 0.8674], ["N", "8b", 0.1494, 0.1884, 0.4138]], "relaxed_in": "r²SCAN", "starting_structure": "a calculated one, made by putting other elements into a structure from the Materials Project or the Crystallography Open Database and relaxing it with the learned potential PET-OMat"}, "values": {"host_band_gap_eV": 4.95, "stable_charges": [1, 0, -1], "transition_levels": [{"charges": "+1/0", "above_valence_band_eV": 2.62, "below_conduction_band_eV": 2.33}, {"charges": "0/-1", "above_valence_band_eV": 4.43, "below_conduction_band_eV": 0.52}]}, "ground_state": {"method": "r²SCAN", "program": "our DFT code", "energy_above_hull_meV_per_atom": 0, "magnetic_order": "none"}, "notes_on_the_results": {"notes": ["As the Fermi level rises through the gap, the defect's charge goes from +1 to 0, then −1. (+1/0) lies 2.62 eV above the valence-band top and 2.33 eV below the conduction-band bottom. (0/−1) lies 4.43 eV above the valence-band top and 0.52 eV below the conduction-band bottom.", "Counting from the valence-band top, the study from r²SCAN's energies, in HSE06's gap of 4.1 eV, has (+1/0) at 2.37 eV; (0/−1) at 3.89 eV. That puts (+1/0) 1.73 eV and (0/−1) 0.21 eV below HSE06's conduction-band bottom.", "At a charge of +1, it has 4 N at 1.81 to 1.92 Å, where As had 4 N at 1.76 to 1.86 Å. At a charge of 0, with one unpaired electron and 86% of the atoms' spin on one Mo, it has 4 N at 1.84 to 1.99 Å, where As had 4 N at 1.76 to 1.86 Å. At a charge of −1, it has 4 N at 1.85 to 2.06 Å, where As had 4 N at 1.76 to 1.86 Å.", "At a charge of −1, DD-RSH-CAM leaves a force of 1.0 eV/Å, net of any in the perfect cell, on an atom, so that state might gain up to some tenths of an eV by relaxing."]}, "run_times": {"this_property": ["Our DFT code, r²SCAN DFPT permittivity and Born charges with their ground state (12 atoms, 72 k-points, further k-points of its own for the field's response): 10 s on 16 vCPUs (AMD EPYC).", "Our DFT code, RPA@r²SCAN dielectric matrix at one q-point with its ground state (12 atoms, 4 k-points, 1,289 empty bands, 150 eV screening cutoff): 35 s on 16 vCPUs (Intel Xeon).", "Our DFT code, DD-RSH-CAM single point (12 atoms, 36 k-points): 19 s on 16 vCPUs (AMD EPYC).", "Our DFT code, DD-RSH-CAM's screened stand-in single point with band energies (12 atoms, 36 k-points, bands at 3 k-points): 42 s on 16 vCPUs (Intel Xeon).", "Our DFT code, r²SCAN single point (12 atoms, 72 k-points): 6 s on 4 vCPUs (Intel Xeon 6975P-C).", "Our DFT code, HSE06 single point with band energies (12 atoms, 36 k-points, bands at 3 k-points): 38 s on 16 vCPUs (Intel Xeon).", "Our DFT code, r²SCAN single point with band energies (12 atoms, 126 k-points, bands at 4 k-points): 8 s on 4 vCPUs (AMD EPYC 9R14).", "Our DFT code, r²SCAN DFPT Γ-point phonons, permittivity and Born charges with their ground state (12 atoms, 72 k-points, further k-points of its own for the field's response): 28 s on 16 vCPUs (AMD EPYC).", "pydefect, finite-size charge corrections, 12 runs: 2 to 3 s each on 4 vCPUs, summing to 25 s.", "Its runs, timed or not, include those on the perfect crystal, and the semilocal search for the defect's structures."]}}